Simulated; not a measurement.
{"formula": "Sc3Rh4Cu", "space_group": "R-3m", "property": "surface energy and work function", "of": {"face": "(1 1 -2 0)", "termination": "Sc3Rh4Cu, with Sc3Rh4Cu at 2.22 Å beneath it as cut"}, "method": {"name": "r²SCAN on a slab", "program": "dft", "known_error": "In our r²SCAN tests, work functions were 0.2 eV too low on average and up to 0.7 (37 faces of 16 crystals), and five elements' mean surface energies within 21% of measurement; compounds' are untested."}, "notes": ["The surface stress is rough: in our test on one face of a metal, it went from 0.8 to 1.9 N/m with the mesh and the thickness.", "The cut breaks 21.6 Sc–Rh (2.66 to 2.77 Å), 10.8 Rh–Rh (3.10 to 3.16 Å), 7.2 Rh–Cu (2.73 Å), 7.2 Sc–Cu (3.05 Å) and 7.2 Sc–Sc (3.23 Å) bonds per nm², for the two new faces together.", "The slab is bare and stoichiometric. A learned potential (PET-OMat) chose its cut and starting positions, from which r²SCAN relaxed it. A reconstruction may have been missed, and no other thickness was tried."], "structure": {"cell": {"a": 4.437, "c": 21.723}, "sites": [["Sc", "3a", 0, 0, 0], ["Sc", "6c", 0, 0, 0.2427], ["Rh", "6c", 0, 0, 0.1231], ["Rh", "6c", 0, 0, 0.3758], ["Cu", "3b", 0, 0, 0.5]], "relaxed_in": "r²SCAN", "starting_structure": "a calculated one from the Alexandria database", "slab": {"atoms": 40, "thickness_A": 11.1, "surface_cell": {"a": 7.68, "b": 7.68, "gamma": 109.5}}}, "values": {"surface_energy_J_per_m2": 1.82, "work_function_eV": 3.98, "tensile_surface_stress_averaged_over_directions_N_per_m": 2.1, "outer_atoms_move_out_from_slab_middle_A": {"Sc": 0.04, "Rh": -0.13, "Cu": -0.09}}, "ground_state": {"method": "r²SCAN", "program": "dft", "energy_above_hull_meV_per_atom": 0, "magnetic_order": "none"}, "run_times": {"this_property": ["The learned potential PET-OMat, first guess at the structure, which DFT may not use (8 atoms): 15 s on 4 vCPUs (AMD EPYC).", "The learned potential PET-OMat, screening and relaxations of candidate slabs, 3 runs (at most 112 atoms): from 37 s (1 face) to 2.2 min (14 faces) on 16 vCPUs, summing to 3.5 min.", "r²SCAN relaxation in a fixed cell, 6 runs (cell with vacuum): from 29 s (16 atoms, 81 k-points, 5 steps) to 2.5 min (32 atoms, 45 k-points, 5 steps) on 16 vCPUs, summing to 7.6 min.", "r²SCAN single point, 10 runs: from 26 s (16 atoms, 169 k-points, cell with vacuum) to 3.9 min (48 atoms, 56 k-points, cell with vacuum) on 16 vCPUs, summing to 15 min.", "r²SCAN single point (8 atoms, 1,521 k-points): 97 s on 4 vCPUs (Intel Xeon).", "Together these used 7.1 vCPU-hours.", "These runs were for 6 cuts of its faces together."]}}